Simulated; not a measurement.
{"formula": "K2AuSbCl6", "space_group": "P1", "property": "spin–orbit splittings at the band edges", "method": {"name": "r²SCAN with spin–orbit coupling", "program": "dft", "known_error": "In our tests on 11 semiconductors with no atom heavier than tellurium, r²SCAN's split-off energies were typically 5% under the measured ones (in Carrier and Wei, arXiv:cond-mat/0403409), while its gaps are usually too narrow, and its spin splittings have had only one test against measurement (Sakano et al., arXiv:1205.3005)."}, "notes": ["The bands, and so the gap, were made self-consistent with spin–orbit coupling, with no atom moved.", "Coordinates of k are in the reciprocal axes of the conventional cell.", "The remaining notes are on the crystal's structure and ground state.", "In our tests on compounds of Rh, Ir, Pd, Pt or Au with oxygen or a halogen, the gap in r²SCAN+rVV10 was typically 30 to 50% narrower than HSE06's, which may itself be too wide.", "With spin–orbit coupling a gap in r²SCAN+rVV10 is usually too narrow, so it needn't be nearer the real one than the gap without."], "caution": "The crystal's structure or ground state is in some doubt; see the notes after the results.", "values": {"r²SCAN_gap_without_the_coupling_eV": 3.18, "r²SCAN_gap_with_the_coupling_eV": 3.02, "valence_top_at": "near k = (−0.17, 0.25, 0.67)", "conduction_bottom_at": "near k = (0, 0.48, 0.48)", "valence_spin_splitting_meV": 70, "conduction_spin_splitting_meV": 5, "conduction_spin_splitting_coefficient_α_eV_Å": 0.15}, "structure": {"cell": {"a": 7.587, "b": 7.429, "c": 7.281, "alpha": 60.48, "beta": 89.85, "gamma": 61.12}, "sites": [["K", "1a", 0, 0, 0], ["K", "1a", 0.4462, 0.0528, 0.4204], ["Au", "1a", 0.2268, 0.6096, 0.8105], ["Sb", "1a", 0.6787, 0.6014, 0.1246], ["Cl", "1a", 0.0084, 0.1373, 0.3402], ["Cl", "1a", 0.3638, 0.0719, 0.8798], ["Cl", "1a", 0.452, 0.5031, 0.35], ["Cl", "1a", 0.5668, 0.4912, 0.8167], ["Cl", "1a", 0.8366, 0.671, 0.3609], ["Cl", "1a", 0.8801, 0.7702, 0.7963]], "relaxed_in": "r²SCAN+rVV10", "starting_structure": "a calculated one from the Alexandria database"}, "ground_state": {"method": "r²SCAN+rVV10", "program": "dft", "energy_above_hull_meV_per_atom": 76, "magnetic_order": "none"}, "notes_on_the_results": {"notes": ["Without the coupling, the conduction edge at the zone-boundary point k = (0, 0.5, 0.5) has three levels within 943 meV. With it, the second pair of levels there lies 785 meV higher than the first, and the third 1.12 eV higher. The closest fit to one threefold level has a split-off energy of 490 meV. That doesn't count as a value, since levels so far apart may be unrelated, and fit by chance.", "Without the coupling, the valence edge isn't a threefold level that lies clear of the other bands, so it gets no split-off energy.", "Spins at the valence edge: the band's two branches lie 70 meV apart, with their spins roughly along [0 1 −2]. The edge is a valley away from the k-points at which time reversal makes them meet, so it has no linear coefficient. Of such points the band comes nearest to the edge at the zone-boundary point k = (0.5, 0, −0.5), 71 meV lower, near which its branches part by 2αk, with α of 0.30 eV Å roughly along [3 3 −2], 0.25 roughly along [1 −1 2], and next to nothing at right angles to both.", "Spins at the conduction edge: the band's two branches lie 5.4 meV apart. The edge lies 0.022 Å⁻¹ from the zone-boundary point k = (0, 0.5, 0.5), where time reversal makes them meet, and 1.5 meV lower than the band there. Near that point they part by 2αk, with a linear coefficient α of 0.15 eV Å roughly along [1 0 −2], 0.08 along [2 −3 2], and next to nothing at right angles to both. The spins mix Rashba's pattern with Dresselhaus's. Their component along any one axis makes up at most 80% of their squared length, with each direction of k weighted by its splitting squared. Rashba's pattern makes up 58% of the spins' squared length, with the same weights.", "The remaining notes are on the crystal's structure and ground state.", "The crystal's relaxation moved far from the starting structure."]}, "run_times": {"this_property": ["r²SCAN single point (10 atoms, 36 k-points): 13 s on 4 vCPUs (Intel Xeon).", "r²SCAN single point (10 atoms, 5×5×5 k-mesh): 5 s on 16 vCPUs (AMD EPYC).", "r²SCAN single point with band energies (10 atoms, 36 k-points, bands at 114 k-points): 6 s on 16 vCPUs (AMD EPYC).", "r²SCAN single point with band energies, 2 runs (10 atoms, 36 k-points): 25 s (bands at 30 k-points) and 27 s (bands at 44 k-points) on 4 vCPUs (Intel Xeon).", "r²SCAN+SOC single point with band energies (10 atoms, 36 k-points, with a search for the band edges over many further k-points): 59 s on 16 vCPUs (Intel Xeon).", "Together these used 23 vCPU-minutes."]}}